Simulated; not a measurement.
{"formula": "TlCaAcCl6", "space_group": "P-31c", "property": "orbital make-up of the electronic states", "method": {"name": "r²SCAN+rVV10, with Löwdin's projections of the states", "program": "our DFT code", "known_error": "In our tests on 61 crystals, our DFT code and VASP agreed within 0.05 eV on a centre and 1 point on a share nine times in ten, but another choice of orbitals often changes a share by 10 to 60% of itself, and typically moves a centre by 0.1 eV, or by 0.3 for an early metal's d and 0.7 for a metal's p."}, "notes": ["Our DFT code projects the states on free atoms' orbitals, made orthogonal by Löwdin's method, and our own script averages over energy, so counts and shares are approximate.", "A shell's centre is the mean energy of the middle 80% of its filled states, over all its element's atoms, and its marks are the means around their 10% and 90% points. Its count includes its share of the bonds, so a formally empty shell has one too.", "Energies are from the valence-band top, and states are counted down to −12 eV, or −17 for Tl 6s, Tl 6p, Ac 6d and Cl 3p. A shell may have gaps between its marks, so its centre is a mean and needn't be a level. Weight in a distant band can pull a mark far out, and the centre too.", "The shares of the highest filled and the lowest empty state are means over any states that are degenerate with them. Those within 0.3 eV can differ, since a flatter band nearby can outweigh that state.", "The rest of the states lies in shells that aren't named, such as most elements' outer s, or in no orbital, as between the atoms. Most metals' empty p shells aren't projected on, so their neighbours' counts and shares take in part of that weight.", "The empty d shell of Ca is projected on for the shares, and not for the counts.", "The d shells of Ca and Ac are wide enough to take in part of the neighbours' states, so their weight in the filled states can be too high.", "The f shell of Ac is empty in the free atom, so its count is mixed in from other states, and its weight in the filled states depends much on the projection.", "These states are calculated without spin–orbit coupling, which would split Tl 6p.", "The remaining notes are on the crystal's structure and ground state.", "Without spin–orbit coupling, the gap in r²SCAN+rVV10 of a halide of Tl or Pb is typically about 10% too narrow.", "With spin–orbit coupling a gap in r²SCAN+rVV10 is usually too narrow, so it needn't be nearer the real one than the gap without."], "values": {"filled_shells": {"Tl 6s": {"electrons_per_atom": 2.0, "centre_eV": -2.7, "lower_mark_eV": -4.0, "upper_mark_eV": -0.3}, "Tl 6p": {"electrons_per_atom": 0.7, "centre_eV": null, "lower_mark_eV": null, "upper_mark_eV": -1.6}, "Ac 6d": {"electrons_per_atom": 1.5, "centre_eV": null, "lower_mark_eV": null, "upper_mark_eV": -1.5}, "Ac 5f": {"electrons_per_atom": 0.4, "centre_eV": -1.64, "lower_mark_eV": -2.7, "upper_mark_eV": -1.0}, "Cl 3p": {"electrons_per_atom": 5.5, "centre_eV": -1.79, "lower_mark_eV": -2.7, "upper_mark_eV": -1.1}}, "shares_within_0.3_eV_of_the_valence_band_top_percent": {"Cl 3p": 63, "Tl 6s": 32, "Ac 5f": 1, "Ac 6d": 1, "Ca 3d": 1, "the rest": 2}, "shares_within_0.3_eV_of_the_conduction_band_bottom_percent": {"Tl 6p": 46, "Ac 6d": 29, "Ca 3d": 9, "Cl 3p": 4, "Ac 5f": 1, "the rest": 11}, "shares_of_the_highest_filled_state_percent": {"Cl 3p": 66, "Tl 6s": 31, "Ac 5f": 1, "the rest": 1}, "shares_of_the_lowest_empty_state_percent": {"Tl 6p": 64, "Ac 6d": 5, "Cl 3p": 4, "the rest": 27}}, "structure": {"cell": {"a": 7.422, "c": 12.623}, "sites": [["Tl", "2b", 0, 0, 0], ["Ca", "2c", "1/3", "2/3", 0.25], ["Ac", "2d", "2/3", "1/3", 0.25], ["Cl", "12i", 0.016, 0.3751, 0.1292]], "relaxed_in": "r²SCAN+rVV10", "starting_structure": "a calculated one from the Alexandria database"}, "ground_state": {"method": "r²SCAN+rVV10", "program": "our DFT code", "energy_above_hull_meV_per_atom": 109, "magnetic_order": "none"}, "notes_on_the_results": {"notes": ["Part of Tl 6p lies far down, among the s bands, which pull its lower mark down to −14.4 eV, and can pull its centre too, which comes out at −4.59 eV, so neither is given as a value.", "Part of Ac 6d lies far down, among the s bands, which pull its lower mark down to −14.0 eV, and can pull its centre too, which comes out at −4.47 eV, so neither is given as a value."]}, "run_times": {"this_property": ["Our DFT code, r²SCAN+rVV10 single point with density of states, 2 runs (18 atoms, 48 k-points, 405-point k-mesh for the density of states): 66 to 72 s each on 16 vCPUs (Intel Xeon).", "Of these, the runs added for the analysis of the shells (methods run: r²SCAN+rVV10) used 19 vCPU-minutes.", "Of these, the runs added for the analysis of the band edges (methods run: r²SCAN+rVV10) used 18 vCPU-minutes.", "A calculation may also rest on runs that weren't added for it."]}}